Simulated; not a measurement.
{"formula": "Mg2Co5NiB2", "space_group": "P4/mbm", "property": "Bader charges", "method": {"name": "r²SCAN, with Bader's analysis of the density", "program": "our DFT code", "known_error": "In our tests on over 100 crystals, our DFT code's and VASP's mean charges of an element differed by 0.01 e in the median, and by about 0.3 e at most, in perchlorates, where our DFT code's match a calculation with all the electrons."}, "notes": ["A Bader charge is not an oxidation state: in a salt it's usually smaller, and in an alloy it also counts how the atoms share the space.", "Our own script averages the atoms' charges, and gives any maximum of the density on a bond between two like atoms of a non-metal or metalloid to those atoms.", "Electrons between the atoms, as in an electride, count as an atom's unless the density has a maximum there.", "The remaining notes are on the crystal's structure and ground state.", "r²SCAN puts the magnetic metals Cr, Fe and Co too low in energy beside many of their compounds, so one that has been made can seem unstable, most of all where that element is among its competing phases.", "r²SCAN can give a metal moments that are too large, or that the real one lacks, and can choose the wrong order."], "values": {"mean_charges_e": {"Mg": 1.61, "Co": -0.35, "Ni": -0.3, "B": -0.6}, "mean_basin_volumes_Å3": {"Mg": 4.9, "Co": 13.1, "Ni": 12.5, "B": 8.7}}, "structure": {"cell": {"a": 8.61, "c": 2.843}, "sites": [["Mg", "4g", 0.1759, 0.6759, 0], ["Co", "2c", 0, 0.5, 0.5], ["Co", "8j", 0.069, 0.2173, 0.5], ["Ni", "2a", 0, 0, 0], ["B", "4g", 0.3766, 0.8766, 0]], "relaxed_in": "r²SCAN", "starting_structure": "a calculated one from the Alexandria database"}, "ground_state": {"method": "r²SCAN", "program": "our DFT code", "energy_above_hull_meV_per_atom": 126, "magnetic_order": "ferrimagnetic"}, "run_times": {"this_property": ["Our DFT code, r²SCAN single point with Bader charges (20 atoms, 384 k-points, spin-polarised): 18 min on 16 vCPUs (Intel Xeon)."]}}